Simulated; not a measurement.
{"formula": "Sc7Ni2S2", "space_group": "Imm2", "property": "a calculation that gave no result", "of": {"calculation": "magnetocrystalline anisotropy", "settings": {"functional": "r2SCAN", "self-consistent": false}}, "method": {"name": "magnetocrystalline anisotropy, for the crystal as relaxed in r²SCAN", "program": "dft"}, "caution": "The crystal's structure or ground state is in some doubt; see the notes after the results.", "structure": {"cell": {"a": 3.526, "b": 13.664, "c": 8.539}, "sites": [["Sc", "2a", 0, 0, 0], ["Sc", "4d", 0, 0.1203, 0.4007], ["Sc", "4d", 0, 0.3163, 0.6117], ["Sc", "4d", 0, 0.3662, 0.2486], ["Ni", "4d", 0, 0.2381, 0.9162], ["S", "2a", 0, 0, 0.6489], ["S", "2b", 0, 0.5, 0.7451]], "relaxed_in": "r²SCAN", "starting_structure": "a calculated one, made by putting other elements into a structure from the Materials Project or the Crystallography Open Database and relaxing it with the learned potential PET-OMat"}, "ground_state": {"method": "r²SCAN", "program": "dft", "energy_above_hull_meV_per_atom": 1, "magnetic_order": "ferromagnetic", "kind_of_order_is_decided_in_this_method": false}, "notes_on_the_results": {"notes": ["The anisotropy is not settled, since the spins' response to spin–orbit coupling could not be solved.", "The remaining notes are on the crystal's structure and ground state.", "The magnetic order is undecided, since the lowest states are too close to rank with confidence. DFT often gives a metal weak moments that the real one lacks, so this one's may not be real."]}, "run_times": {"this_calculation": ["r²SCAN single point with force-theorem magnetic anisotropy, stopped by an error (11 atoms, 225 k-points, spin-polarised): 87 s on 16 vCPUs (AMD EPYC)."]}}